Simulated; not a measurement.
{"formula": "Bi3(TeO6)(BO3)", "space_group": "P6_3", "property": "surface energy and band edges", "of": {"face": "(1 0 -1 2)", "terminations": ["half a plane of O, with BiO (out of BiO2) at 0.12 Å, O at 0.67 Å, O at 0.79 Å, O at 0.89 Å, BiO2 (out of BiO3) at 1.06 Å and BiTeB2 at 1.30 Å beneath it as cut", "O (out of BiO3), with Bi at 0.71 Å, O at 0.80 Å, O (out of BiO2) at 0.92 Å, half a plane of O at 1.14 Å and O at 1.26 Å beneath it as cut"]}, "method": {"name": "r²SCAN on a slab", "program": "dft"}, "notes": ["The cut isn't flat, but goes round some atoms.", "The cut breaks 12.5 Bi–O (2.30 to 2.50 Å) bonds per nm², for the two new faces together.", "The slab's two sides differ, so its energy and stress are their means, and any pair of numbers is in the order of the terminations.", "The slab is bare and stoichiometric. A learned potential (PET-OMat) chose its cut.", "The values leave out spin–orbit coupling.", "The remaining notes are on the crystal's structure and ground state.", "With spin–orbit coupling a gap in r²SCAN is usually too narrow, so it needn't be nearer the real one than the gap without."], "caution": "Some of these results are doubtful; see the notes after them.", "values": {"mean_surface_energy_J_per_m2": null, "ionisation_energy_eV": null, "electron_affinity_eV": null}, "structure": {"cell": {"a": 8.798, "c": 5.87}, "sites": [["Bi", "6c", 0.0491, 0.3466, 0], ["B", "2a", 0, 0, 0.1851], ["Te", "2b", "1/3", "2/3", 0.5275], ["O", "6c", 0.079, 0.1799, 0.6798], ["O", "6c", 0.1249, 0.5842, 0.7161], ["O", "6c", 0.2141, 0.7538, 0.3395]], "relaxed_in": "r²SCAN", "starting_structure": "a measured one from the Crystallography Open Database", "slab": {"atoms": 168, "thickness_A": 16.4, "surface_cell": {"a": 8.8, "b": 16.33, "gamma": 90.0}}}, "ground_state": {"method": "r²SCAN", "program": "dft", "energy_above_hull_meV_per_atom": 0, "magnetic_order": "none"}, "notes_on_the_results": {"notes": ["As cut, the slab has an electric field inside, from a polar cut or from charge that passes between its sides, and it wasn't relaxed. Another termination of this face needn't have one. Such a field tilts a slab's levels, and makes its energy depend on its thickness. So its figures are unreliable, and none is given as a value.", "The remaining notes are on the crystal's structure and ground state.", "Without spin–orbit coupling, a wide gap in r²SCAN of an oxide of Bi is typically within about 10% of the measured edge of absorption."], "on_the_method": {"known_error": "None applies, since it gives no value."}}, "run_times": {"this_property": ["The learned potential PET-OMat, first guess at the structure, which DFT may not use (28 atoms): 12 s on 4 vCPUs (AMD EPYC).", "The learned potential PET-OMat, screening and relaxations of candidate slabs, 6 runs: from 3.0 min (at most 128 atoms, 1 face) to 9.8 min (at most 128 atoms, 11 faces) on 16 vCPUs, summing to 28 min.", "r²SCAN single point, 21 runs: from 8 s (56 atoms, 6 k-points, cell with vacuum) to 21 min (140 atoms, 42 k-points, cell with vacuum) on 16 vCPUs, summing to 58 min.", "r²SCAN single point, 4 runs (28 atoms): from 13 s (45 k-points) to 27 s (48 k-points) on 4 vCPUs (AMD EPYC), summing to 79 s.", "r²SCAN relaxation in a fixed cell, 6 runs (6 k-points, cell with vacuum): from 22 s (56 atoms, 9 steps) to 1.9 min (140 atoms, 9 steps) on 16 vCPUs, summing to 5.4 min.", "r²SCAN single point with band energies, 3 runs (cell with vacuum): from 1.8 min (84 atoms, 12 k-points, bands at 22 k-points) to 7.2 min (140 atoms, 8 k-points, bands at 18 k-points) on 16 vCPUs, summing to 11 min.", "r²SCAN single point with band energies (28 atoms, 36 k-points, bands at 1 k-point): 24 s on 4 vCPUs (Intel Xeon).", "HSE06 single point with band energies (28 atoms, 36 k-points, bands at 4 k-points): 70 s on 16 vCPUs (AMD EPYC).", "HSE06 single point, 3 runs (cell with vacuum): from 80 s (56 atoms, 6 k-points) to 3.0 min (84 atoms, 3 k-points) on 16 vCPUs, summing to 6.2 min.", "Together these used 29 vCPU-hours.", "These runs were for 7 cuts of its faces together."]}}